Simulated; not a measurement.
{"formula": "FeNi2Ir3", "space_group": "C2/m", "property": "Mössbauer parameters", "of": {"nucleus": "193Ir"}, "method": {"name": "r²SCAN", "program": "dft", "known_error": "These runs use the DFT code's usual PAW data, as the ground state did."}, "notes": ["The hyperfine field rests on the calculated magnetic order, leaves out its orbital and dipolar parts, which can be as large, and isn't given as a value. It has hardly been tested at this nucleus, and may be several times off.", "Spin–orbit coupling is left out, which can move the gradients at and beside Ir. In our tests it moved some heavy elements' by next to nothing, and Bi's in Bi₂Se₃ by over half.", "The gradients are those of the magnetic state, whose order, uneven filling of the orbitals or slight distortion can give a site a gradient or an asymmetry that the structure's symmetry forbids.", "The remaining notes are on the crystal's structure and ground state.", "r²SCAN puts the magnetic metals Cr, Fe and Co too low in energy beside many of their compounds, so one that has been made can seem unstable, most of all where that element is among its competing phases.", "r²SCAN can give a metal moments that are too large, or that the real one lacks, and can choose the wrong order."], "structure": {"cell": {"a": 11.356, "b": 2.67, "c": 5.188, "beta": 100.8}, "sites": [["Fe", "2a", 0, 0, 0], ["Ni", "4i", 0.3348, 0, 0.6662], ["Ir", "2c", 0, 0, 0.5], ["Ir", "4i", 0.3319, 0, 0.1664]], "relaxed_in": "r²SCAN", "starting_structure": "a calculated one from the Alexandria database"}, "values": {"sites": {"Ir1": {"isomer_shift_mm_per_s": 0.65, "quadrupole_splitting_mm_per_s": 0.97, "Vzz_1e21_V_per_m2": 5.94, "asymmetry": 0.61, "Vzz_axis": "at 37° to its shortest bond (to Ni)", "contact_hyperfine_field_T": null}, "Ir2": {"isomer_shift_mm_per_s": 0.69, "quadrupole_splitting_mm_per_s": 1.03, "Vzz_1e21_V_per_m2": 6.56, "asymmetry": 0.33, "Vzz_axis": "at 41° to its shortest bond (to Ni)", "contact_hyperfine_field_T": null}}, "mean_isomer_shift_mm_per_s": 0.68}, "ground_state": {"method": "r²SCAN", "program": "dft", "energy_above_hull_meV_per_atom": 39, "magnetic_order": "antiferromagnetic"}, "notes_on_the_results": {"notes": ["The parameters are for atoms at rest. Velocities are for the γ ray of 73 keV. The splitting has the sign of eQVzz, for the ground level's tabulated quadrupole moment Q of +751 mb (Stone, IAEA, INDC(NDS)-0833, 2021). A site's number counts its element's sites in the structure's order.", "At Ir1 the calculation gives a contact hyperfine field of zero.", "At Ir2 the calculation gives a contact hyperfine field of size 19.7 T.", "By Löwdin's projections in the DFT code, Ir1's d orbitals hold 7.98 electrons, and dxy + dx²−y² − (dxz + dyz)/2 − dz² is −0.18, with z along the axis of Vzz; Ir2's d orbitals hold 7.99 electrons, and dxy + dx²−y² − (dxz + dyz)/2 − dz² is −0.21, with z along the axis of Vzz. These counts move charge from anions to cations, so they compare only between sites with like neighbours, and to about 0.03 electron. A positive imbalance makes Vzz more positive, but uneven p orbitals, which aren't counted, often outweigh it.", "The isomer shift is against Ir metal, from the density at the nucleus by a straight line that is fitted to the measured shifts of 7 sites. So few sites make the known error itself unsure, and five of them are complex ions, which we calculated in salts of our own choice."]}, "run_times": {"this_property": ["r²SCAN single point with electric field gradients (12 atoms, 1,152 k-points, spin-polarised): 4.7 min on 16 vCPUs (Intel Xeon).", "r²SCAN single point with electric field gradients on a coarser k-mesh as a check (12 atoms, 540 k-points, spin-polarised): 51 s on 16 vCPUs (Intel Xeon).", "r²SCAN single point (12 atoms, 540 k-points, spin-polarised): 46 s on 16 vCPUs (AMD EPYC).", "Together these used 1.7 vCPU-hours."]}}